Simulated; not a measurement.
{"formula": "SrPd6Si4", "space_group": "P-6m2", "property": "electric field gradients and quadrupole couplings", "method": {"name": "r²SCAN", "program": "our DFT code", "known_error": "In our tests on 74 crystals, 83 quadrupole couplings of various elements lay typically 10% from the measured ones, and within 25% four times in five, though small ones can be far off."}, "notes": ["The gradients are for atoms at rest. Vzz is the tensor's principal value of largest size. A coupling is the size of eQVzz/h, for the isotope's tabulated quadrupole moment Q (Stone, IAEA, INDC(NDS)-0833, 2021). A site's number counts its element's sites in the structure's order."], "caution": "Some of these results are doubtful; see the notes after them.", "values": {"sites": {"Sr": {"Vzz_1e21_V_per_m2": -2.56, "asymmetry": 0.0, "isotope": "87Sr", "quadrupole_coupling_size_MHz": 18.8, "highest_NQR_line_MHz": 3.14}, "Pd1": {"Vzz_1e21_V_per_m2": 1.49, "asymmetry": 0.42, "Vzz_axis": "at right angles to c (towards a neighbouring Si)", "isotope": "105Pd", "quadrupole_coupling_size_MHz": 23.7, "highest_NQR_line_MHz": 6.9}, "Pd2": {"Vzz_1e21_V_per_m2": -3.13, "asymmetry": 0.61, "Vzz_axis": "at right angles to c", "isotope": "105Pd", "quadrupole_coupling_size_MHz": 50.0, "highest_NQR_line_MHz": 14.1}, "Si1": {"Vzz_1e21_V_per_m2": 0.28, "asymmetry": 0.0}, "Si2": {"Vzz_1e21_V_per_m2": 1.69, "asymmetry": 0.68}}}, "structure": {"cell": {"a": 7.063, "c": 4.004}, "sites": [["Sr", "1a", 0, 0, 0], ["Pd", "3j", 0.533, 0.467, 0], ["Pd", "3k", 0.2008, 0.7992, 0.5], ["Si", "1c", "1/3", "2/3", 0], ["Si", "3k", 0.7977, 0.2023, 0.5]], "relaxed_in": "r²SCAN", "starting_structure": "a calculated one from the Alexandria database"}, "ground_state": {"method": "r²SCAN", "program": "our DFT code", "energy_above_hull_meV_per_atom": 5, "magnetic_order": "none"}, "notes_on_the_results": {"notes": ["At Pd1, a coarser mesh of k-points changes the gradient by 5%.", "By Löwdin's projections, Pd1's d orbitals hold 9.26 electrons, and dxy + dx²−y² − (dxz + dyz)/2 − dz² is +0.02, with z along the axis of Vzz; Pd2's d orbitals hold 9.30 electrons, and dxy + dx²−y² − (dxz + dyz)/2 − dz² is −0.01, with z along the axis of Vzz. These counts move charge from anions to cations, so they compare only between sites with like neighbours, and to about 0.03 electron. A positive imbalance makes Vzz more positive, but uneven p orbitals, which aren't counted, often outweigh it.", "The gradient at Pd1 and Pd2 is what is left of large parts that cancel. In our repeats of gradients over 0.3 × 10²¹ V/m² that passed our other checks, our DFT code's and VASP's sizes differed by over a quarter at 3 of 36 sites of Pd and 12 of 55 of Pt.", "At Sr, Si1 and Si2, a coarser mesh of k-points may change the gradient by up to a quarter, or by 0.04 × 10²¹ V/m² where it is small."]}, "run_times": {"this_property": ["Our DFT code, r²SCAN single point with electric field gradients, 2 runs (11 atoms): 26 s (588 k-points) and 46 s (1,296 k-points) on 4 vCPUs (AMD EPYC).", "Our DFT code, r²SCAN single point (11 atoms, 588 k-points): 40 s on 4 vCPUs (AMD EPYC).", "Together these used 7.5 vCPU-minutes."]}}